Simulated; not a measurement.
{"material": "amorphous La₂O₃", "defect": "Zr in place of La", "method": "These results are calculated by density functional theory, in the hybrid HSE06 unless a key names another functional. The film is modelled by 6 periodic cells, with no surface, which were chosen from 9 for a low energy and a wide gap. First the learned potential PET-MAD-S 1.6 quenched them from the melt at about 400 K/ps, with springs to keep hot anions from pairing. r²SCAN then aged each by keeping whichever of over 100 local disturbances lowered it, and r²SCAN+rVV10 relaxed it to zero stress. Plain r²SCAN then relaxed its atoms once more. Each site is a random La atom of a cell. The film only relaxes about the defect, and isn't melted or annealed with it, so an impurity that was there during growth may be bonded otherwise. Our plane-wave PAW DFT code relaxed each charge at fixed volume and spin, first in r²SCAN (500 eV) from distorted starts and from the neighbouring charges' structures, and then in HSE06 (450 eV) from the best of those, at Γ. Spin–orbit coupling and zero-point motion are left out. Charged cells have Kumagai and Oba's correction, and vertical levels that of Gake et al., both in our own code, with the film's dielectric constants from perturbation theory in r²SCAN, at Γ in one to three of its cells.", "known_error": "In our tests, mostly on vacancies, H and main-group guests in oxides and nitrides, a site's thermodynamic level in HSE06 moved by 0.05 eV in VASP at the same structures (root mean square), by 0.2 in a cell four times as large, and by 0.2 with 60% more starts, which moved a mean of six sites by 0.1. Most hardly moved, and a few by 1 eV or more. Those starts moved HSE06's vertical levels by 0.4 eV, and formation energies in both HSE06 and r²SCAN by 0.2, apart from two sites in Si₃N₄. Where we compared them, HSE06's gaps of such cells lay from about 1.5 eV under measured ones (SiO₂ and AlN) to about 1 over (Nb₂O₅), so whether a level near an edge is in a real film's gap isn't settled.", "check_against_measurements": "In HSE06, eleven vertical levels in amorphous oxides were 0.9 eV from measured absorption, photoemission and detrapping energies (root mean square), which misses our bar of 0.6, though an absorption also has the attraction that these leave out. The error in a change was 1.2 eV, against 2.1 for predicting none. HSE06's thermodynamic levels in two silicate glasses failed against redox potentials in melts: under 80% of pairs were in order, and changes were worse than predicting none. A melt compensates each charge and these cells don't, and the errors follow the defect's charge, by about 1 eV for each unit.", "definitions": "A level is the Fermi level at which two relaxed charges are equal in energy, whatever barrier lies between them. A vertical level keeps the atoms of its first charge, and has no attraction between electron and hole. Each method's edges are its own highest filled and lowest empty levels of the same cell with nothing added. They can be tail states, and they and the film's own traps can lie on the miscoordinated atoms that a fast quench leaves. U is the level at which a charge gains an electron less that at which it loses one. It is given only at sites where every carrier is on or beside the defect, and the spin on the Zr changes in both steps with no bond between anions made or broken, so its mean needn't be the difference of the mean levels. A carrier counts as spread if under about half of it lies in a sphere of 15 atoms' volume. So small a cell can't hold a shallow, hydrogen-like state. A state with no unpaired electron is spin-restricted. Each method has its own state of each charge, which is the lowest that it found, except that one with a spread carrier has to be 0.7 eV lower to count, and one with a carrier trapped elsewhere 0.5 eV. Charges that weren't tried can be lower, as the film itself can trap further carriers. A bond is any contact within 0.45 Å of the covalent radii's sum that no third atom bridges at over 80°. Formation energies have the Fermi level at the method's own valence edge, and exchange atoms with ω-Zr and double hcp La. They leave out what the glass itself gained, where undoing the defect shows a gain. If the Zr held all the change, its formal valence would be the charge plus 3.", "charges_tried": ["+1", "0", "−1"], "sites": 5, "further_sites_left_out_as_their_cells_began_to_crystallise_in_the_search": ["site 1 of 6"], "levels": [{"charges": "+1/0", "above_valence_edge_in_hse06_ev": {"mean": 4.21, "standard_deviation": 0.31, "sites": 5}, "below_conduction_edge_in_hse06_ev": {"mean": 0.52, "standard_deviation": 0.22, "sites": 5}, "above_valence_edge_by_site_in_hse06_ev": [4.55, 4.15, 4.5, 3.99, 3.85], "above_valence_edge_where_all_carriers_are_on_or_beside_the_defect_in_hse06_ev": {"mean": 4.52, "standard_deviation": 0.04, "sites": 2}, "above_valence_edge_in_r2scan_ev": {"mean": 3.44, "standard_deviation": 0.26, "sites": 5}, "notes_on_hse06": ["At 3 of the 5 sites a carrier lies mainly on the film's atoms beyond the defect's first neighbours at charge 0, in a trap that the film has anyway or that the defect made."]}, {"charges": "0/−1", "above_valence_edge_in_hse06_ev": {"mean": 4.23, "standard_deviation": 0.15, "sites": 5}, "below_conduction_edge_in_hse06_ev": {"mean": 0.5, "standard_deviation": 0.19, "sites": 5}, "above_valence_edge_by_site_in_hse06_ev": [4.11, 4.46, 4.23, 4.27, 4.07], "above_valence_edge_where_all_carriers_are_on_or_beside_the_defect_in_hse06_ev": {"mean": 4.23, "sites": 1}, "above_valence_edge_in_r2scan_ev": {"mean": 3.44, "standard_deviation": 0.17, "sites": 5}, "notes_on_hse06": ["At 3 of the 5 sites a carrier lies mainly on the film's atoms beyond the defect's first neighbours at charge 0 and −1, in a trap that the film has anyway or that the defect made.", "At 1 of the 5 sites a carrier lies mainly on the film's atoms beyond the defect's first neighbours at charge −1, in a trap that the film has anyway or that the defect made."]}, {"charges": "+1/−1", "above_valence_edge_in_hse06_ev": {"mean": 4.22, "standard_deviation": 0.17, "sites": 5}, "below_conduction_edge_in_hse06_ev": {"mean": 0.51, "standard_deviation": 0.11, "sites": 5}, "above_valence_edge_by_site_in_hse06_ev": [4.33, 4.31, 4.36, 4.13, 3.96], "above_valence_edge_where_all_carriers_are_on_or_beside_the_defect_in_hse06_ev": {"mean": 4.36, "sites": 1}, "above_valence_edge_in_r2scan_ev": {"mean": 3.44, "standard_deviation": 0.17, "sites": 5}, "notes_on_hse06": ["At 4 of the 5 sites a carrier lies mainly on the film's atoms beyond the defect's first neighbours at charge −1, in a trap that the film has anyway or that the defect made."]}], "vertical_levels": [{"from_charge": "0", "to_charge": "+1", "above_valence_edge_in_hse06_ev": {"mean": 3.08, "standard_deviation": 0.19, "sites": 2}, "below_conduction_edge_in_hse06_ev": {"mean": 1.74, "standard_deviation": 0.18, "sites": 2}, "above_valence_edge_by_site_in_hse06_ev": [3.21, null, 2.94, null, null], "notes_on_hse06": ["At 3 of the 5 sites there is no value, as a carrier lay away from the defect, the orbital nearest the gap wasn't the defect's, the changed state wasn't found on it, or a calculation failed. The mean leaves such sites out."]}, {"from_charge": "−1", "to_charge": "0", "above_valence_edge_in_hse06_ev": {"mean": 3.15, "sites": 1}, "below_conduction_edge_in_hse06_ev": {"mean": 1.66, "sites": 1}, "above_valence_edge_by_site_in_hse06_ev": [null, null, 3.15, null, null], "notes_on_hse06": ["At 4 of the 5 sites there is no value, as a carrier lay away from the defect, the orbital nearest the gap wasn't the defect's, the changed state wasn't found on it, or a calculation failed. The mean leaves such sites out."]}], "u_by_charge_in_hse06_ev": {"0": {"mean": -0.27, "sites": 1}}, "states_in_hse06": [{"charge": "+1", "sites_where_it_is_the_lowest_of_the_charges_tried_somewhere_in_the_gap": 5, "sites_by_unpaired_electrons": {"0": 5}, "bonds_of_the_added_Zr": {"O": {"mean_number": 5.8, "mean_length_angstrom": 2.13}}, "formation_energy_in_r2scan_ev": {"mean": -2.77, "standard_deviation": 0.56, "sites": 5}}, {"charge": "0", "sites_by_where_its_carriers_lie": {"some trapped elsewhere in the film": 3, "on or beside the defect": 2}, "sites_where_it_is_the_lowest_of_the_charges_tried_somewhere_in_the_gap": 3, "sites_by_unpaired_electrons": {"1": 5}, "sites_by_element_with_most_spin": {"La": 3, "Zr": 2}, "the_guests_spin_and_bonds_are_of": "the 2 of these sites with no carrier elsewhere", "spin_on_the_added_Zr_where_the_state_has_unpaired_electrons": {"mean": 0.36, "standard_deviation": 0.06, "sites": 2}, "bonds_of_the_added_Zr": {"O": {"mean_number": 5.5, "mean_length_angstrom": 2.14}}, "formation_energy_in_r2scan_ev": {"mean": 0.67, "standard_deviation": 0.56, "sites": 5}}, {"charge": "−1", "sites_by_where_its_carriers_lie": {"some trapped elsewhere in the film": 4, "on or beside the defect": 1}, "sites_where_it_is_the_lowest_of_the_charges_tried_somewhere_in_the_gap": 5, "sites_by_unpaired_electrons": {"0": 3, "2": 2}, "sites_by_element_with_most_spin": {"La": 2}, "the_guests_spin_and_bonds_are_of": "the 1 of these sites with no carrier elsewhere", "bonds_of_the_added_Zr": {"O": {"mean_number": 5.0, "mean_length_angstrom": 2.12}}, "formation_energy_in_r2scan_ev": {"mean": 4.11, "standard_deviation": 0.7, "sites": 5}}], "film": {"cells": 6, "atoms_in_a_cell": {"La": 42, "O": 63}, "atoms_of_all_its_cells_by_number_of_bonds_in_r2scan": {"La": {"5": 21, "6": 139, "7": 86, "8": 6}, "O": {"3": 15, "4": 277, "5": 82, "6": 4}}, "density_in_r2scan_rvv10_g_per_cm3": 6.2, "static_dielectric_constant_in_r2scan": 27.33, "electronic_dielectric_constant_in_r2scan": 4.31, "gap_in_hse06_ev": 4.76, "gap_in_r2scan_ev": 3.74, "cells_found_to_trap_one_hole_stably_with_nothing_added_in_hse06": "6 of 6", "level_of_that_hole_above_valence_edge_in_hse06_ev": {"mean": 0.87, "standard_deviation": 0.08, "sites": 6}, "cells_found_to_trap_one_electron_stably_with_nothing_added_in_hse06": "6 of 6", "level_of_that_electron_above_valence_edge_in_hse06_ev": {"mean": 4.09, "standard_deviation": 0.18, "sites": 6}}, "run_times": ["a batch of r²SCAN relaxations in our DFT code, 110 runs (105 atoms): 15 to 869 s each on 16 vCPUs (AMD EPYC, Intel Xeon).", "a batch of HSE06 relaxations in our DFT code, 38 runs (105 atoms): 51 to 1,054 s each on 16 vCPUs (AMD EPYC).", "a batch of HSE06 single points in our DFT code, 3 runs (105 atoms): 43 to 188 s each on 16 vCPUs (AMD EPYC)."]}